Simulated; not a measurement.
{"subject": "Diffusion of Sn in place of Cu, with one Cu vacancy, along the Σ5 (310)[001] symmetric tilt boundary of CuAl2 (θ phase)", "series": ["Vacancies, alone or with a guest, diffusing along the Σ5 (310)[001] symmetric tilt boundary of CuAl2 (θ phase), in which the moving element changes", "Diffusion of Sn in place of Cu, with one Cu vacancy, along grain boundaries of CuAl2 (θ phase), in which the boundary changes"], "method": "Plane-wave PAW r²SCAN, at a cutoff of 450 eV, with no spin–orbit coupling, zero-point energy, tunnelling or entropy. The periodic cell has 168 sites and one defect, 9.6 Å from its images. Its size is fixed, as are the atoms at its second boundary, 13.4 Å away. The perfect crystal's cell has 96 sites, and meshes that are about as dense. A learned potential proposed the defect's forms and the hops between them, some of several atoms at once, within about 4.5 Å of the boundary. An optimiser of ours then relaxed on r²SCAN's forces the forms that might be lowest, and the forms and saddles of the lowest routes, aiming at 0.03 eV/Å, on 4 k-points and with a Gaussian smearing of 0.25 eV. Those runs had no spin. It passed by those of the host's hops that the potential, corrected by the case's DFT results, put about 0.3 eV or more under their route's top. For some lesser hop it found only a path that stays under the route's top, and no saddle. Hops in which atoms pass from site to site in a ring round the cell, or that take an antisite about half its width from the rest of the defect, were left out. Each relaxed hop was traced from end to end, in steps that move no atom by more than about 1 Å, so a short one may have no points but its ends and its top. No frequencies were calculated. Each energy is a single point on 23 k-points, with a search for lower electronic states, extrapolated from a smearing of 0.15 eV. There the program solves a few k-points and interpolates to the rest, and the search's trials take a coarser mesh. The other methods are such single points on r²SCAN's deciding structures, on 23 k-points, scaled to their own volume of CuAl2: PBEsol (360 eV, lengths × 1.0011) and RPBE (360 eV, lengths × 1.0199). Lengths, charges and moments are r²SCAN's. A route is a chain of hops that carries Sn on without end, at least partly along the named direction, and its migration barrier is its highest point over that defect's lowest form. A guest and its vacancy or extra atom travel together, within about half the cell's width, so routes on which they part are left out. Of the host's atoms only Cu was sent from site to site, so forms and routes with antisites weren't sought, though any that turned up count. They could raise or lower the barrier. Each migration barrier counts from the lowest state in its own cell, so where the boundary binds the mover it can have a higher one than the crystal and still carry more.", "known_errors": "In random cases without a gap, a second search, twice as hard and on another potential, changed the easiest direction's value by 0.03 eV on average (2% of the mean value), and by over 0.1 eV in 4 of 32, and the other direction's by 0.02 eV on average (1% of the mean value), and by over 0.1 eV in 3 of 32. In tests, mostly of metals' grain boundaries, a new search in a cell of about twice the area changed the easiest direction's value by 0.15 eV on average (8% of the mean value), and by over 0.1 eV in 7 of 12, and the other direction's by 0.13 eV on average (6% of the mean value), and by over 0.1 eV in 3 of 11. One ordered boundary or interface at 0 K isn't a real one, which is more disordered and has many routes. ", "lab_check": "Too few measurements could be compared to pass or fail our migration barriers in conducting compounds. The mean error of r²SCAN was 1.56 eV for 3 loosely measured activation energies of guests in films of TiN (205% of their size, with all of ours too high). Such measurements disagree widely, and a film may have open gaps between its grains.", "clean_boundary": {"method": "r²SCAN", "crystal": "θ phase", "sigma": 5, "disorientation_deg": 36.87, "energy_J_m2": 0.273, "excess_volume_A": 0.07, "work_of_separation_J_m2": 2.49, "roomiest_hole_radius_A": 1.96, "roomiest_hole_radius_in_the_bulk_A": 1.85, "repeat_in_coincidence_cells": 1, "found_by": "A search of 829 trials on interatomic potentials, ranked by the learned PET-MAD, varied the grains' slide, the boundary's number of atoms and its repeat, at the crystal's composition. r²SCAN relaxed the lowest candidates, and this is the lowest of those that ended soundly, or the simplest that ties with it."}, "doubts": ["At the boundary a lone Cu vacancy's lowest route passes through antisites in r²SCAN. Those weren't sought systematically beside the guest, so the guest's barrier may be too high, and its values don't compare with that vacancy's.", "Some of these results are doubtful; see the notes after them."], "in_the_perfect_crystal": [{"defect": "Sn in place of Cu, with one Cu vacancy", "searched": {"PET-MAD": {"starts": 111, "forms": 47, "paths": 203}, "r²SCAN": {"forms": 12, "paths": 8, "further_tops_looked_at": 1}}, "forms": [{"form": "A", "Sn": {"neighbours_A": {"Cu": [2.55, 2.73], "Al": [2.8, 2.82, 2.83, 2.89, 3.03, 3.11, 3.14, 3.15, 3.18]}, "next_atom_beyond_those_A": 3.38, "Voronoi_volume_A3": 18.3, "from_the_nearest_Cu_site_A": 2.28, "Bader_charge_e": -0.61}, "antisites": ["Al on Cu, 4.9 Å from the empty site", "Sn on Al, 2.6 Å from the empty site"], "element_of_the_empty_site": "Cu", "emptiest_Cu_site_before_it_was_emptied": {"neighbours_A": {"Cu": [2.4, 2.4], "Al": [2.56, 2.56, 2.56, 2.56, 2.56, 2.56, 2.56, 2.56]}, "next_atom_beyond_those_A": 4.24, "Voronoi_volume_A3": 12.1}, "nearest_atom_to_that_site_now_A": 0.03, "Sn_to_that_A": 2.85, "host_atoms_well_off_their_sites": 1, "over_the_lowest_form_eV": {"r²SCAN": 0.0}}, {"form": "B", "Sn": {"neighbours_A": {"Cu": [2.57, 2.66, 2.72], "Al": [2.78, 2.85, 2.99, 2.99, 3.12, 3.12, 3.16, 3.17, 3.21, 3.28, 3.35]}, "next_atom_beyond_those_A": 4.02, "Voronoi_volume_A3": 17.8, "from_the_nearest_Cu_site_A": 2.41, "Bader_charge_e": -0.47}, "antisites": ["Al on Cu, 6.5 Å from the empty site", "Sn on Al, 2.6 Å from the empty site"], "element_of_the_empty_site": "Cu", "emptiest_Cu_site_before_it_was_emptied": {"neighbours_A": {"Cu": [2.4, 2.4], "Al": [2.56, 2.56, 2.56, 2.56, 2.56, 2.56, 2.56, 2.56]}, "next_atom_beyond_those_A": 4.24, "Voronoi_volume_A3": 12.1}, "nearest_atom_to_that_site_now_A": 0.02, "Sn_to_that_A": 4.33, "host_atoms_well_off_their_sites": 1, "over_the_lowest_form_eV": {"r²SCAN": 0.06}}, {"form": "C", "Sn": {"neighbours_A": {"Cu": [2.62, 2.69], "Al": [2.67, 2.77, 2.87, 2.98, 3.01, 3.13, 3.18, 3.21, 3.23, 3.28, 3.33, 3.38]}, "next_atom_beyond_those_A": 4.1, "Voronoi_volume_A3": 18.1, "from_the_nearest_Cu_site_A": 2.51}, "antisites": ["Al on Cu, 2.4 Å from the empty site", "Sn on Al, 2.6 Å from the empty site"], "element_of_the_empty_site": "Cu", "emptiest_Cu_site_before_it_was_emptied": {"neighbours_A": {"Cu": [2.4, 2.4], "Al": [2.56, 2.56, 2.56, 2.56, 2.56, 2.56, 2.56, 2.56]}, "next_atom_beyond_those_A": 4.24, "Voronoi_volume_A3": 12.1}, "nearest_atom_to_that_site_now_A": 2.27, "Sn_to_that_A": 2.51, "host_atoms_well_off_their_sites": 1, "over_the_lowest_form_eV": {"r²SCAN": 0.08}}, {"form": "D", "Sn": {"neighbours_A": {"Cu": [2.59, 2.64, 2.77], "Al": [2.71, 2.76, 3.03, 3.07, 3.09, 3.12, 3.13, 3.15]}, "next_atom_beyond_those_A": 3.37, "Voronoi_volume_A3": 18.4, "from_the_nearest_Cu_site_A": 2.48}, "antisites": ["Al on Cu, 2.6 Å from the empty site", "Al on Cu, 4.2 Å from the empty site", "Sn on Al, 3.1 Å from the empty site"], "element_of_the_empty_site": "Al", "emptiest_Cu_site_before_it_was_emptied": {"neighbours_A": {"Cu": [2.4, 2.4], "Al": [2.56, 2.56, 2.56, 2.56, 2.56, 2.56, 2.56, 2.56]}, "next_atom_beyond_those_A": 4.24, "Voronoi_volume_A3": 12.1}, "nearest_atom_to_that_site_now_A": 0.03, "Sn_to_that_A": 2.72, "host_atoms_well_off_their_sites": 2, "over_the_lowest_form_eV": {"r²SCAN": 0.87}}], "main_hops": [{"hop": 1, "between_forms": ["one that isn't listed", "one that isn't listed"], "atoms_that_move_A": [["Cu", 2.3]], "Cu_at_the_top": {"neighbours_A": {"Al": [2.39, 2.39, 2.41, 2.43]}, "next_atom_beyond_those_A": 3.06, "Voronoi_volume_A3": 15.7}, "top_over_the_lowest_form_eV": {"r²SCAN": 1.24}}, {"hop": 2, "between_forms": ["D", "D"], "atoms_that_move_A": [["Sn", 2.63]], "Sn_at_the_top": {"neighbours_A": {"Cu": [2.45, 3.2, 3.22], "Al": [2.71, 2.72, 2.88, 2.89, 2.93, 2.94]}, "next_atom_beyond_those_A": 3.7, "Voronoi_volume_A3": 20.7, "Bader_charge_e": -0.65}, "top_over_its_two_ends_eV": {"r²SCAN": [0.46, 0.46]}, "top_over_the_lowest_form_eV": {"r²SCAN": 1.33}}], "lowest_route_in_any_direction": {"hops_in_a_repeat": 20, "repeat_A": 4.8, "highest_hop": 2, "migration_barrier_eV": {"r²SCAN": 1.33, "PBEsol": 1.45, "RPBE": 1.18}}}], "at_the_boundary": [{"defect": "Sn in place of Cu, with one Cu vacancy", "searched": {"PET-MAD": {"starts": 496, "forms": 307, "paths": 522}, "r²SCAN": {"forms": 41, "paths": 30, "further_tops_looked_at": 22}}, "forms": [{"form": "A", "Sn": {"height_A": 1.78, "neighbours_A": {"Al": [2.66, 2.72, 2.84, 2.86, 2.87, 2.9, 3.11, 3.19, 3.27, 3.36]}, "next_atom_beyond_those_A": 3.4, "Voronoi_volume_A3": 19.2, "from_the_nearest_Cu_site_A": 1.1}, "emptiest_Cu_site_before_it_was_emptied": {"height_A": 1.99, "neighbours_A": {"Cu": [2.35, 2.45], "Al": [2.38, 2.52, 2.53, 2.54, 2.54, 2.56, 2.67, 2.83]}, "next_atom_beyond_those_A": 3.97, "Voronoi_volume_A3": 12.3}, "nearest_atom_to_that_site_now_A": 1.3, "Sn_to_that_A": 1.3, "over_the_lowest_form_eV": {"r²SCAN": 0.0}}, {"form": "B", "Sn": {"height_A": 3.76, "neighbours_A": {"Al": [2.7, 2.7, 2.71, 2.72, 2.93, 2.95, 2.95, 2.97], "Cu": [2.74]}, "next_atom_beyond_those_A": 3.74, "Voronoi_volume_A3": 18.3, "from_the_nearest_Cu_site_A": 0.47}, "emptiest_Cu_site_before_it_was_emptied": {"height_A": 3.79, "neighbours_A": {"Cu": [2.39, 2.41], "Al": [2.52, 2.55, 2.56, 2.56, 2.56, 2.57, 2.57, 2.58]}, "next_atom_beyond_those_A": 3.99, "Voronoi_volume_A3": 12.2}, "nearest_atom_to_that_site_now_A": 1.94, "Sn_to_that_A": 1.94, "over_the_lowest_form_eV": {"r²SCAN": 0.88}}, {"form": "C", "Sn": {"height_A": 1.64, "neighbours_A": {"Al": [2.75, 2.76, 2.91, 2.92, 2.93, 3.01, 3.02, 3.22, 3.24], "Cu": [2.77, 3.11]}, "next_atom_beyond_those_A": 3.55, "Voronoi_volume_A3": 19.6, "from_the_nearest_Cu_site_A": 0.78}, "emptiest_Cu_site_before_it_was_emptied": {"height_A": 1.99, "neighbours_A": {"Cu": [2.35, 2.45], "Al": [2.38, 2.52, 2.53, 2.54, 2.54, 2.56, 2.67, 2.83]}, "next_atom_beyond_those_A": 3.97, "Voronoi_volume_A3": 12.3}, "nearest_atom_to_that_site_now_A": 2.11, "Sn_to_that_A": 3.99, "host_atoms_well_off_their_sites": 1, "over_the_lowest_form_eV": {"r²SCAN": 0.93}}, {"form": "D", "Sn": {"height_A": 1.28, "neighbours_A": {"Cu": [2.49, 2.54, 2.63], "Al": [2.69, 2.74, 2.89, 2.9]}, "next_atom_beyond_those_A": 3.26, "Voronoi_volume_A3": 18.2, "from_the_nearest_Cu_site_A": 0.82}, "antisites": ["Al on Cu, 2.5 Å from the empty site"], "atoms_between_sites": ["Al", "Cu", "Sn"], "element_of_the_empty_site": "Cu", "emptiest_Cu_site_before_it_was_emptied": {"height_A": 1.99, "neighbours_A": {"Cu": [2.35, 2.45], "Al": [2.38, 2.52, 2.53, 2.54, 2.54, 2.56, 2.67, 2.83]}, "next_atom_beyond_those_A": 3.97, "Voronoi_volume_A3": 12.3}, "nearest_atom_to_that_site_now_A": 2.23, "Sn_to_that_A": 3.29, "host_atoms_well_off_their_sites": 2, "over_the_lowest_form_eV": {"r²SCAN": 0.95}}, {"form": "E", "Sn": {"height_A": 1.62, "neighbours_A": {"Al": [2.75, 2.78, 2.87, 2.9, 2.95, 2.96, 2.99, 3.21, 3.24], "Cu": [2.76, 3.03]}, "next_atom_beyond_those_A": 3.64, "Voronoi_volume_A3": 19.4, "from_the_nearest_Cu_site_A": 0.71}, "emptiest_Cu_site_before_it_was_emptied": {"height_A": 1.99, "neighbours_A": {"Cu": [2.35, 2.45], "Al": [2.38, 2.52, 2.53, 2.54, 2.54, 2.56, 2.67, 2.83]}, "next_atom_beyond_those_A": 3.97, "Voronoi_volume_A3": 12.3}, "nearest_atom_to_that_site_now_A": 2.27, "Sn_to_that_A": 3.66, "host_atoms_well_off_their_sites": 1, "over_the_lowest_form_eV": {"r²SCAN": 0.96}}, {"form": "F", "Sn": {"height_A": 1.13, "neighbours_A": {"Cu": [2.49, 2.57], "Al": [2.67, 2.73, 2.8, 2.87, 2.9]}, "next_atom_beyond_those_A": 3.37, "Voronoi_volume_A3": 18.9, "from_the_nearest_Cu_site_A": 1.06, "Bader_charge_e": -0.7}, "antisites": ["Al on Cu, 4.7 Å from the empty site"], "atoms_between_sites": ["Al", "Cu", "Sn"], "element_of_the_empty_site": "Cu", "emptiest_Cu_site_before_it_was_emptied": {"height_A": 1.99, "neighbours_A": {"Cu": [2.35, 2.45], "Al": [2.38, 2.52, 2.53, 2.54, 2.54, 2.56, 2.67, 2.83]}, "next_atom_beyond_those_A": 3.97, "Voronoi_volume_A3": 12.3}, "nearest_atom_to_that_site_now_A": 2.33, "Sn_to_that_A": 3.17, "host_atoms_well_off_their_sites": 3, "over_the_lowest_form_eV": {"r²SCAN": 1.22}}, {"form": "G", "Sn": {"height_A": 0.0, "neighbours_A": {"Cu": [2.46, 2.47], "Al": [2.76, 2.77, 2.8, 2.8, 2.81, 2.84, 2.87, 2.9]}, "next_atom_beyond_those_A": 4.09, "Voronoi_volume_A3": 15.7, "from_the_nearest_Cu_site_A": 0.13}, "emptiest_Cu_site_before_it_was_emptied": {"height_A": 1.99, "neighbours_A": {"Cu": [2.35, 2.45], "Al": [2.38, 2.52, 2.53, 2.54, 2.54, 2.56, 2.67, 2.83]}, "next_atom_beyond_those_A": 3.97, "Voronoi_volume_A3": 12.3}, "nearest_atom_to_that_site_now_A": 2.17, "Sn_to_that_A": 4.76, "over_the_lowest_form_eV": {"r²SCAN": 1.33}}, {"form": "H", "Sn": {"height_A": 3.69, "neighbours_A": {"Al": [2.7, 2.71, 2.76, 2.85, 2.93, 2.97, 2.98, 3.01], "Cu": [2.77]}, "next_atom_beyond_those_A": 3.63, "Voronoi_volume_A3": 19.2, "from_the_nearest_Cu_site_A": 0.55}, "emptiest_Cu_site_before_it_was_emptied": {"height_A": 0.0, "neighbours_A": {"Cu": [2.39, 2.41], "Al": [2.53, 2.53, 2.54, 2.57, 2.57, 2.6, 2.6, 2.63]}, "next_atom_beyond_those_A": 4.19, "Voronoi_volume_A3": 12.3}, "nearest_atom_to_that_site_now_A": 1.89, "Sn_to_that_A": 4.57, "host_atoms_well_off_their_sites": 2, "over_the_lowest_form_eV": {"r²SCAN": 2.01}}, {"form": "I", "Sn": {"height_A": 1.48, "neighbours_A": {"Cu": [2.55, 2.67], "Al": [2.57, 2.59, 2.65, 2.7, 2.85, 3.07]}, "next_atom_beyond_those_A": 3.81, "Voronoi_volume_A3": 17.3, "from_the_nearest_Cu_site_A": 2.21}, "emptiest_Cu_site_before_it_was_emptied": {"height_A": 0.0, "neighbours_A": {"Cu": [2.39, 2.41], "Al": [2.53, 2.53, 2.54, 2.57, 2.57, 2.6, 2.6, 2.63]}, "next_atom_beyond_those_A": 4.19, "Voronoi_volume_A3": 12.3}, "nearest_atom_to_that_site_now_A": 2.33, "Sn_to_that_A": 2.69, "host_atoms_well_off_their_sites": 1, "over_the_lowest_form_eV": {"r²SCAN": 2.08}}], "main_hops": [{"hop": 1, "between_forms": ["one that isn't listed", "one that isn't listed"], "atoms_that_move_A": [["Cu", 2.57], ["Sn", 1.21]], "Sn_at_the_top": {"height_A": 1.81, "neighbours_A": {"Cu": [2.47, 2.73], "Al": [2.67, 2.7, 2.8, 2.83, 2.95, 2.98, 3.01, 3.03]}, "next_atom_beyond_those_A": 3.55, "Voronoi_volume_A3": 17.3}, "top_over_the_lowest_form_eV": {"r²SCAN": 1.7}}, {"hop": 2, "between_forms": ["F", "one that isn't listed"], "atoms_that_move_A": [["Cu", 2.61]], "Cu_at_the_top": {"height_A": 0.64, "neighbours_A": {"Cu": [2.29], "Al": [2.5, 2.57, 2.62, 2.62, 2.8], "Sn": [2.52]}, "next_atom_beyond_those_A": 3.08, "Voronoi_volume_A3": 15.7}, "top_over_the_lowest_form_eV": {"r²SCAN": 1.72}}, {"hop": 3, "between_forms": ["F", "D"], "atoms_that_move_A": [["Sn", 2.42], ["Al", 1.81], ["Al", 1.23]], "Sn_at_the_top": {"height_A": 0.32, "neighbours_A": {"Cu": [2.47, 2.99], "Al": [2.56, 2.69, 2.77, 2.92, 2.93, 3.03]}, "next_atom_beyond_those_A": 3.23, "Voronoi_volume_A3": 18.7}, "top_over_its_two_ends_eV": {"r²SCAN": [0.51, 0.78]}, "top_over_the_lowest_form_eV": {"r²SCAN": 1.73}}, {"hop": 4, "between_forms": ["E", "C"], "atoms_that_move_A": [["Cu", 2.31]], "Cu_at_the_top": {"height_A": 1.9, "neighbours_A": {"Al": [2.37, 2.42, 2.45, 2.53, 2.7, 2.77, 2.86]}, "next_atom_beyond_those_A": 3.2, "Voronoi_volume_A3": 15.6}, "top_over_its_two_ends_eV": {"r²SCAN": [0.79, 0.83]}, "top_over_the_lowest_form_eV": {"r²SCAN": 1.75}}, {"hop": 5, "between_forms": ["I", "G"], "atoms_that_move_A": [["Sn", 2.65], ["Al", 1.39]], "Sn_at_the_top": {"height_A": 1.12, "neighbours_A": {"Al": [2.54, 2.55, 2.56, 2.83], "Cu": [2.63, 2.75, 3.0]}, "next_atom_beyond_those_A": 3.3, "Voronoi_volume_A3": 18.3}, "top_over_its_two_ends_eV": {"r²SCAN": [0.39, 1.13]}, "top_over_the_lowest_form_eV": {"r²SCAN": 2.47}}, {"hop": 6, "between_forms": ["one that isn't listed", "one that isn't listed"], "atoms_that_move_A": [["Cu", 2.24]], "Cu_at_the_top": {"height_A": 0.14, "neighbours_A": {"Al": [2.39, 2.4, 2.41, 2.44]}, "next_atom_beyond_those_A": 2.8, "Voronoi_volume_A3": 15.3}, "top_over_the_lowest_form_eV": {"r²SCAN": 2.56}}, {"hop": 7, "between_forms": ["H", "one that isn't listed"], "atoms_that_move_A": [["Cu", 2.57], ["Al", 1.56], ["Al", 0.81]], "Cu_at_the_top": {"height_A": 2.66, "neighbours_A": {"Al": [2.31, 2.37, 2.42], "Cu": [2.51], "Sn": [2.58]}, "next_atom_beyond_those_A": 2.85, "Voronoi_volume_A3": 15.1}, "top_over_the_lowest_form_eV": {"r²SCAN": 2.6}}, {"hop": 8, "between_forms": ["H", "B"], "atoms_that_move_A": [["Cu", 2.41], ["Al", 1.57], ["Al", 0.83]], "Cu_at_the_top": {"height_A": 0.72, "neighbours_A": {"Cu": [2.28], "Al": [2.38, 2.39, 2.43, 2.49, 2.56]}, "next_atom_beyond_those_A": 3.07, "Voronoi_volume_A3": 14.6}, "top_over_its_two_ends_eV": {"r²SCAN": [0.63, 1.76]}, "top_over_the_lowest_form_eV": {"r²SCAN": 2.64}}], "lowest_route_along_[001]": {"hops_in_a_repeat": 32, "repeat_A": {"[001]": 9.6, "[1-30]": 0.0}, "highest_hop": 4, "migration_barrier_eV": {"r²SCAN": 1.75, "PBEsol": 1.84, "RPBE": 1.47}}, "lowest_route_along_[1-30]": {"hops_in_a_repeat": 33, "repeat_A": {"[001]": 2.4, "[1-30]": 9.49}, "highest_hop": 8, "migration_barrier_eV": {"r²SCAN": 2.64, "PBEsol": 2.62, "RPBE": 2.25}}}], "result": {"in the perfect crystal": {"migration_barrier_eV": {"r²SCAN": 1.33, "PBEsol": 1.45, "RPBE": 1.18}}, "along [001]": {"migration_barrier_eV": {"r²SCAN": 1.75, "PBEsol": 1.84, "RPBE": 1.47}}, "along [1-30]": {"migration_barrier_eV": {"r²SCAN": 2.64, "PBEsol": 2.62, "RPBE": 2.25}}, "easiest_top_over_the_lowest_state_in_the_perfect_crystal_eV": {"r²SCAN": 1.09, "PBEsol": 1.15, "RPBE": 0.92}, "easiest_direction_less_the_perfect_crystal_eV": {"r²SCAN": 0.43, "PBEsol": 0.4, "RPBE": 0.3}, "with_the_segregation_energy_counted": {"about": "That difference plus the segregation energy is the change in the activation energy of the flux that this defect carries, while it's dilute and in equilibrium with the perfect crystal. A strongly bound one soon fills its sites, and then gains less. Another defect may carry more.", "easiest_direction_less_the_perfect_crystal_eV": {"r²SCAN": -0.24, "PBEsol": -0.29, "RPBE": -0.25}, "agreement": "The methods agree on the sign. In r²SCAN, PBEsol and RPBE that flux has a lower activation energy along the boundary. They span 0.05 eV, or 17% of the largest."}, "log10_rates": {"about": "The common logarithm of (kT/h) exp(−E/kT), per second, with that migration barrier as E. The prefactor is assumed, and entropies and correlation are left out, so it may be off by a few powers of ten. It's for a defect that is already there.", "at_100_C": {"easiest direction": {"r²SCAN": -10.7, "PBEsol": -12.0, "RPBE": -7.0, "spread": 5.0}, "perfect crystal": {"r²SCAN": -5.1, "PBEsol": -6.7, "RPBE": -3.0, "spread": 3.7}}, "at_400_C": {"easiest direction": {"r²SCAN": 0.0, "PBEsol": -0.6, "RPBE": 2.1, "spread": 2.7}, "perfect crystal": {"r²SCAN": 3.2, "PBEsol": 2.3, "RPBE": 4.3, "spread": 2.0}}}}, "structures": {"of": "Sn in place of Cu, with one Cu vacancy, at the boundary, relaxed in r²SCAN", "cell_A": [[9.5995, 0.0, 0.0], [-2.3999, 9.4891, 0.0], [0.0, 0.0, 26.7024]], "boundary_at_z_A": 13.35, "symbols": "Al Al Al Al Al Al Al Al Al Al Al Al Al Al Al Al Cu Cu Cu Cu Cu Cu Cu Cu Cu Cu Cu Cu Al Al Al Al Al Al Al Al Al Al Al Al Al Al Al Al Al Al Al Al Al Al Al Al Al Al Al Al Al Al Al Al Al Al Al Al Al Al Al Al Al Al Al Al Al Al Al Al Al Al Al Al Al Al Al Al Al Al Al Al Al Al Al Al Al Al Al Al Al Al Al Al Al Al Al Al Al Al Al Al Al Al Al Al Al Al Al Al Al Al Al Al Al Al Al Al Cu Cu Cu Cu Cu Cu Cu Cu Cu Cu Cu Cu Cu Cu Cu Cu Cu Cu Cu Cu Cu Cu Cu Cu Cu Cu Cu Cu Cu Cu Cu Cu Cu Cu Cu Cu Cu Cu Cu Cu Cu Cu Sn", "lowest_form_A": [[4.8, 6.38, 0.0], [4.8, 3.39, 0.0], [2.4, 5.23, 0.0], [2.4, 8.3, 0.0], [4.8, 8.8, 1.51], [2.4, 2.55, 1.64], [2.4, 2.55, 25.06], [4.8, 8.8, 25.19], [9.6, 6.38, 0.0], [9.6, 3.39, 0.0], [7.2, 5.23, 0.0], [7.2, 8.3, 0.0], [9.6, 8.8, 1.51], [7.2, 2.55, 1.64], [7.2, 2.55, 25.06], [9.6, 8.8, 25.19], [1.2, 1.06, 0.0], [3.6, 1.06, 0.0], [5.97, 4.74, 1.99], [3.63, 4.74, 1.99], [3.63, 4.74, 24.72], [5.97, 4.74, 24.72], [6.0, 1.06, 0.0], [8.4, 1.06, 0.0], [10.77, 4.74, 1.99], [8.43, 4.74, 1.99], [8.43, 4.74, 24.72], [10.77, 4.74, 24.72], [4.8, 0.74, 2.24], [2.4, 6.95, 2.27], [4.8, 3.12, 3.53], [4.8, 6.3, 3.61], [2.39, 1.31, 4.08], [2.4, 4.49, 4.21], [2.38, 6.93, 5.35], [4.79, 0.6, 5.45], [4.8, 5.08, 5.99], [4.79, 8.29, 6.03], [2.38, 1.16, 7.26], [2.38, 4.47, 7.27], [2.37, 8.9, 7.87], [4.8, 2.55, 7.99], [4.74, 5.02, 9.18], [4.78, 8.17, 9.27], [2.37, 3.02, 9.44], [2.37, 6.58, 9.71], [4.72, 2.6, 11.04], [2.38, 8.8, 11.16], [4.76, 6.94, 11.74], [2.36, 0.72, 11.84], [2.4, 2.95, 13.96], [2.37, 6.35, 13.81], [4.6, 4.42, 13.27], [4.72, 1.25, 13.35], [2.36, 0.51, 14.97], [4.84, 6.99, 15.01], [2.39, 8.78, 15.62], [4.78, 2.57, 15.64], [2.36, 6.4, 16.9], [2.36, 3.18, 17.0], [4.77, 8.2, 17.45], [4.78, 5.01, 17.58], [4.78, 2.57, 18.74], [2.37, 8.89, 18.83], [2.38, 4.42, 19.37], [2.38, 1.2, 19.42], [4.79, 8.3, 20.66], [4.78, 5.08, 20.71], [4.79, 0.6, 21.25], [2.38, 6.94, 21.34], [2.4, 4.5, 22.49], [2.39, 1.31, 22.63], [4.8, 6.3, 23.09], [4.8, 3.12, 23.18], [2.4, 6.95, 24.43], [4.8, 0.73, 24.46], [9.6, 0.74, 2.24], [7.2, 6.95, 2.27], [9.59, 3.12, 3.52], [9.59, 6.3, 3.61], [7.19, 1.31, 4.07], [7.19, 4.49, 4.21], [7.17, 6.93, 5.37], [9.59, 0.6, 5.45], [9.56, 5.07, 5.99], [9.57, 8.26, 6.03], [7.18, 1.18, 7.3], [7.18, 4.4, 7.39], [7.16, 8.88, 7.87], [9.56, 2.56, 7.98], [9.59, 5.02, 9.17], [9.55, 8.13, 9.29], [7.16, 3.2, 9.77], [7.17, 6.35, 9.84], [9.6, 2.58, 11.0], [7.15, 8.73, 11.1], [9.57, 6.91, 11.74], [7.16, 0.77, 11.86], [7.08, 3.22, 13.31], [7.16, 6.14, 13.32], [9.66, 4.18, 13.3], [9.61, 1.24, 13.33], [7.16, 0.76, 14.86], [9.48, 6.96, 15.02], [7.13, 8.78, 15.61], [9.56, 2.54, 15.64], [7.17, 6.37, 16.87], [7.16, 3.22, 16.97], [9.57, 8.18, 17.45], [9.55, 5.0, 17.58], [9.57, 2.56, 18.74], [7.16, 8.89, 18.83], [7.18, 4.42, 19.36], [7.18, 1.2, 19.41], [9.59, 8.29, 20.66], [9.57, 5.08, 20.71], [9.59, 0.6, 21.24], [7.18, 6.94, 21.33], [7.2, 4.5, 22.49], [7.2, 1.31, 22.63], [9.6, 6.31, 23.09], [9.59, 3.12, 23.18], [7.2, 6.95, 24.43], [9.6, 0.73, 24.46], [5.99, 8.56, 3.78], [3.6, 8.56, 3.78], [1.18, 2.83, 5.74], [3.59, 2.83, 5.74], [3.59, 6.67, 7.58], [5.97, 6.65, 7.6], [3.57, 0.87, 9.56], [1.16, 0.86, 9.55], [5.97, 8.51, 13.35], [3.58, 8.51, 13.36], [1.16, 4.77, 15.38], [3.56, 4.78, 15.41], [1.17, 0.92, 17.18], [3.57, 0.93, 17.18], [5.97, 6.66, 19.09], [3.58, 6.67, 19.1], [3.59, 2.83, 20.97], [1.19, 2.84, 20.98], [3.6, 8.57, 22.92], [5.99, 8.57, 22.92], [10.79, 8.57, 3.78], [8.39, 8.56, 3.78], [5.99, 2.83, 5.75], [8.38, 2.83, 5.75], [8.36, 6.65, 7.6], [10.75, 6.66, 7.58], [8.36, 0.91, 9.56], [5.98, 0.92, 9.57], [8.37, 4.75, 11.38], [5.95, 4.76, 11.37], [10.75, 8.46, 13.35], [8.35, 8.45, 13.34], [5.99, 4.76, 15.29], [8.33, 4.74, 15.28], [5.98, 0.94, 17.15], [8.36, 0.95, 17.15], [10.77, 6.66, 19.11], [8.37, 6.66, 19.1], [8.39, 2.83, 20.97], [5.99, 2.84, 20.97], [8.4, 8.56, 22.92], [10.79, 8.57, 22.92], [2.3, 4.61, 11.57]], "top_of_the_easiest_route_A": [[4.8, 6.38, 0.0], [4.8, 3.39, 0.0], [2.4, 5.23, 0.0], [2.4, 8.3, 0.0], [4.8, 8.8, 1.51], [2.4, 2.55, 1.64], [2.4, 2.55, 25.06], [4.8, 8.8, 25.19], [9.6, 6.38, 0.0], [9.6, 3.39, 0.0], [7.2, 5.23, 0.0], [7.2, 8.3, 0.0], [9.6, 8.8, 1.51], [7.2, 2.55, 1.64], [7.2, 2.55, 25.06], [9.6, 8.8, 25.19], [1.2, 1.06, 0.0], [3.6, 1.06, 0.0], [5.97, 4.74, 1.99], [3.63, 4.74, 1.99], [3.63, 4.74, 24.72], [5.97, 4.74, 24.72], [6.0, 1.06, 0.0], [8.4, 1.06, 0.0], [10.77, 4.74, 1.99], [8.43, 4.74, 1.99], [8.43, 4.74, 24.72], [10.77, 4.74, 24.72], [4.8, 0.74, 2.24], [2.4, 6.95, 2.27], [4.79, 3.12, 3.52], [4.8, 6.31, 3.62], [2.38, 1.32, 4.08], [2.39, 4.5, 4.21], [2.38, 6.95, 5.34], [4.79, 0.61, 5.44], [4.79, 5.08, 6.01], [4.78, 8.3, 6.04], [2.38, 1.21, 7.27], [2.36, 4.46, 7.3], [2.41, 8.92, 7.85], [4.8, 2.59, 7.99], [4.69, 5.02, 9.24], [4.75, 8.16, 9.3], [2.37, 3.09, 9.54], [2.32, 6.58, 9.68], [4.64, 2.61, 11.16], [2.4, 8.8, 11.14], [4.71, 6.91, 11.74], [2.38, 0.57, 11.76], [2.48, 2.64, 13.5], [2.4, 6.42, 14.02], [4.33, 4.63, 13.46], [4.72, 1.11, 13.42], [2.4, 0.43, 15.02], [4.91, 6.96, 15.04], [2.44, 8.73, 15.66], [4.62, 2.68, 15.62], [2.39, 6.27, 16.89], [2.43, 3.1, 17.26], [4.82, 8.18, 17.45], [4.78, 4.99, 17.5], [4.84, 2.56, 18.73], [2.45, 8.88, 18.84], [2.41, 4.46, 19.49], [2.42, 1.17, 19.47], [4.81, 8.28, 20.65], [4.83, 5.07, 20.7], [4.81, 0.59, 21.25], [2.42, 6.92, 21.34], [2.41, 4.49, 22.5], [2.41, 1.3, 22.64], [4.81, 6.3, 23.08], [4.81, 3.11, 23.19], [2.41, 6.94, 24.43], [4.8, 0.72, 24.46], [9.6, 0.74, 2.24], [7.19, 6.95, 2.27], [9.58, 3.12, 3.52], [9.59, 6.31, 3.6], [7.19, 1.32, 4.08], [7.19, 4.49, 4.21], [7.16, 6.94, 5.36], [9.58, 0.61, 5.44], [9.54, 5.07, 5.97], [9.56, 8.3, 6.01], [7.16, 1.2, 7.31], [7.15, 4.39, 7.4], [7.11, 8.89, 7.85], [9.55, 2.57, 7.97], [9.54, 5.02, 9.13], [9.57, 8.29, 8.99], [7.11, 3.23, 9.82], [7.11, 6.3, 9.85], [9.56, 2.51, 10.98], [7.09, 8.73, 11.08], [9.42, 7.15, 11.3], [7.15, 0.73, 11.88], [6.68, 3.17, 13.38], [7.06, 6.07, 13.34], [9.42, 3.59, 13.39], [9.72, 1.05, 13.39], [7.19, 0.72, 14.85], [9.51, 7.05, 15.38], [7.15, 8.72, 15.65], [9.8, 2.64, 15.78], [7.19, 6.29, 16.88], [7.21, 3.21, 16.88], [9.62, 8.25, 17.67], [9.61, 4.99, 17.53], [9.6, 2.56, 18.75], [7.17, 8.88, 18.85], [7.21, 4.38, 19.3], [7.22, 1.19, 19.39], [9.6, 8.25, 20.68], [9.58, 5.06, 20.72], [9.6, 0.59, 21.26], [7.19, 6.92, 21.34], [7.21, 4.48, 22.49], [7.21, 1.3, 22.63], [9.6, 6.3, 23.09], [9.6, 3.12, 23.19], [7.2, 6.94, 24.44], [9.6, 0.72, 24.46], [5.98, 8.57, 3.78], [3.6, 8.57, 3.78], [1.18, 2.84, 5.73], [3.58, 2.84, 5.74], [3.57, 6.67, 7.58], [5.95, 6.65, 7.63], [3.58, 0.94, 9.54], [1.14, 0.9, 9.52], [5.98, 8.48, 13.35], [3.59, 8.47, 13.38], [0.02, 5.97, 13.32], [2.33, 4.34, 15.25], [1.2, 0.88, 17.22], [3.63, 0.91, 17.19], [6.0, 6.64, 19.1], [3.61, 6.64, 19.07], [3.62, 2.82, 20.99], [1.21, 2.82, 21.0], [3.61, 8.56, 22.91], [6.0, 8.56, 22.92], [10.78, 8.58, 3.78], [8.39, 8.57, 3.78], [5.98, 2.84, 5.75], [8.37, 2.84, 5.75], [8.33, 6.65, 7.57], [10.75, 6.65, 7.52], [8.33, 0.91, 9.56], [5.96, 0.95, 9.59], [8.38, 4.75, 11.43], [5.87, 4.74, 11.47], [10.74, 8.37, 13.32], [8.37, 8.3, 13.35], [5.97, 4.74, 15.29], [8.44, 4.76, 15.27], [6.02, 0.94, 17.11], [8.4, 0.95, 17.12], [10.8, 6.62, 19.12], [8.39, 6.62, 19.13], [8.41, 2.82, 20.96], [6.02, 2.82, 20.96], [8.41, 8.56, 22.92], [10.8, 8.56, 22.92], [1.85, 4.77, 11.67]]}, "notes_on_the_results": {"doubts": ["For Sn in place of Cu, with one Cu vacancy, at the boundary: its route along [001] passes a form with an atom on another element's site, and such routes weren't sought systematically.", "For Sn in place of Cu, with one Cu vacancy, at the boundary: its route along [1-30] passes a form with an atom on another element's site, and such routes weren't sought systematically.", "For Sn in place of Cu, with one Cu vacancy, in the perfect crystal: its lowest form has an atom on another element's site, and might come apart. Such forms weren't sought systematically, so other cells may have one that was missed. The relaxed hops of its routes don't pass that form, so its barriers assume equilibrium between the forms, and leaving it may take more.", "For Sn in place of Cu, with one Cu vacancy, in the perfect crystal: its route in any direction passes a form with an atom on another element's site, and such routes weren't sought systematically."]}, "run_times": ["search for forms and paths on the learned potential PET-MAD (167 atoms): 6,455 s on 16 vCPUs (Intel Xeon).", "r²SCAN relaxations of forms, paths and saddles in the DFT code, 23 runs (167 atoms): 11 to 221 s each on one H100.", "force constants on the learned potential PET-MAD, from which DFT's optimiser starts, 19 runs (167 atoms): 57 to 644 s each on 8 vCPUs (AMD EPYC, Intel Xeon).", "search for forms and paths on the learned potential PET-MAD, 15 runs (95 to 167 atoms): 3 to 1,321 s each on 8 vCPUs (AMD EPYC, Intel Xeon).", "r²SCAN single point, with a search for lower electronic states, in the DFT code, 18 runs (167 to 168 atoms): 29 to 42 s each on one H100.", "PBEsol stresses of the perfect crystal, for its lattice, in the DFT code (6 atoms): 51 s on 16 vCPUs (AMD EPYC).", "PBEsol single point, with a search for lower electronic states, in the DFT code, 6 runs (167 to 168 atoms): 17 to 28 s each on one H100.", "RPBE stresses of the perfect crystal, for its lattice, in the DFT code (6 atoms): 49 s on 16 vCPUs (AMD EPYC).", "RPBE single point, with a search for lower electronic states, in the DFT code, 6 runs (167 to 168 atoms): 19 to 30 s each on one H100.", "r²SCAN relaxations of forms, paths and saddles in the DFT code, 15 runs (95 atoms): 162 to 547 s each on 8 vCPUs (AMD EPYC 9755).", "r²SCAN single point, with a search for lower electronic states, in the DFT code, 7 runs (95 to 96 atoms): 247 to 515 s each on 8 vCPUs (AMD EPYC, AMD EPYC 9755).", "PBEsol single point, with a search for lower electronic states, in the DFT code, 3 runs (95 to 96 atoms): 115 to 174 s each on 8 vCPUs (AMD EPYC, AMD EPYC 9755).", "RPBE single point, with a search for lower electronic states, in the DFT code, 3 runs (95 to 96 atoms): 129 to 351 s each on 8 vCPUs (AMD EPYC, AMD EPYC 9755)."]}